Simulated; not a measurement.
{"formula": "Cs4RbCd3F12", "space_group": "Im-3m", "property": "electric field gradients and quadrupole couplings", "method": {"name": "r²SCAN", "program": "dft", "known_error": "In our tests on 74 crystals, none a known magnet or with a U, 83 quadrupole couplings lay typically 10% from the measured ones, but small ones can be far off, and in four salts with nearly degenerate d orbitals Fe's Mössbauer splittings were mostly 1.6 to 3 times too large."}, "notes": ["The gradients are for atoms at rest. Vzz is the tensor's principal value of largest size. A coupling is the size of eQVzz/h, for the isotope's tabulated quadrupole moment Q (Stone, IAEA, INDC(NDS)-0833, 2021). A site's number counts its element's sites in the structure's order.", "The gradients are those of the magnetic state, whose order, uneven filling of the orbitals or slight distortion can give a site a gradient or an asymmetry that the structure's symmetry forbids. Where it makes a site's atoms differ, the largest is given. An NQR line leaves out the hyperfine field of that order, which would split it.", "The remaining notes are on the crystal's structure and ground state.", "Without a U, r²SCAN can turn an insulating oxide or halide with moments into a metal.", "r²SCAN can give a metal moments that are too large, or that the real one lacks, and can choose the wrong order."], "caution": "Some of these results are doubtful; see the notes after them.", "structure": {"cell": {"a": 9.209}, "sites": [["Cs", "8c", 0.25, 0.25, 0.25], ["Rb", "2a", 0, 0, 0], ["Cd", "6b", 0, 0.5, 0.5], ["F", "12d", 0.25, 0, 0.5], ["F", "12e", 0.2762, 0, 0]], "relaxed_in": "r²SCAN", "starting_structure": "a calculated one from the Alexandria database"}, "values": {"sites": {"Cs": {"Vzz_1e21_V_per_m2": 3.34, "asymmetry": 0.0, "Vzz_axis": "along ⟨111⟩", "isotope": "133Cs", "quadrupole_coupling_size_MHz": 0.277, "highest_NQR_line_MHz": 0.059}, "Rb": {"Vzz_1e21_V_per_m2": 0.0}, "Cd": {"Vzz_1e21_V_per_m2": -9.63, "asymmetry": 0.0}, "F1": {"Vzz_1e21_V_per_m2": 10.1, "asymmetry": 0.0}, "F2": {"Vzz_1e21_V_per_m2": 9.78, "asymmetry": 0.0}}}, "ground_state": {"method": "r²SCAN", "program": "dft", "energy_above_hull_meV_per_atom": 19, "magnetic_order": "ferromagnetic", "kind_of_order_is_decided_in_this_method": false}, "notes_on_the_results": {"notes": ["Among the atoms of Cs, Vzz lies along 4 different directions.", "At Cd, F1 and F2, a coarser mesh of k-points may change the gradient by up to a quarter, or by 0.04 × 10²¹ V/m² where it is small.", "The remaining notes are on the crystal's structure and ground state.", "The ground state's Fermi level lies about 0.2 eV below a gap of about 4.9 eV, with 1 hole between them for every 20 atoms. A functional without exact exchange, or a high symmetry, can spread out a carrier that the real crystal traps."]}, "run_times": {"this_property": ["r²SCAN single point with electric field gradients, 2 runs (20 atoms, spin-polarised): 21 s (7×7×7 k-mesh) and 40 s (8×8×8 k-mesh) on 16 vCPUs (Intel Xeon)."]}}